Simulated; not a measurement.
{"formula": "CsSnBi", "space_group": "P6_3mc", "property": "refractive index and optical absorption", "method": {"name": "r²SCAN with spin–orbit coupling, by independent particles, with the shift that would give HSE06's gap without the coupling, and without excitons, local fields or phonons", "program": "dft", "known_error": "In our tests it missed 15 measured gaps of compounds of Tl, Pb or Bi by 0.4 eV on average, mostly too low, and eight refractive indices were 4% too high."}, "notes": ["Each transition is smeared by 0.1 eV, which limits how well an onset is placed.", "The remaining notes are on the crystal's structure and ground state.", "The ground state's two gaps alone don't show whether spin–orbit coupling has inverted the bands.", "Without spin–orbit coupling, the gap in r²SCAN+rVV10 of a compound of Pb, Bi or Po can be far wider than the real one, as it is in PbTe and Bi₂Te₃."], "caution": "Some of these results are doubtful; see the notes after them.", "structure": {"cell": {"a": 4.575, "c": 14.146}, "sites": [["Cs", "2b", "1/3", "2/3", 0], ["Sn", "2a", 0, 0, 0.2024], ["Bi", "2b", "1/3", "2/3", 0.3035]], "relaxed_in": "r²SCAN+rVV10", "starting_structure": "a calculated one from the Alexandria database"}, "values": {"refractive_index_at_long_wavelengths": 4.2, "electronic_permittivity": 17.6, "refractive_index_at_589_nm": 3.54, "refractive_index_at_589_nm_by_polarisation": {"across c": 3.74, "along c": 3.21}, "birefringence_at_long_wavelengths": 0.893, "birefringence_at_589_nm": 0.525, "abbe_number": null, "onset_of_direct_absorption_at_1_per_μm_eV": 0.25, "onset_above_band_gap_eV": 0.1, "onset_of_direct_absorption_at_10_per_μm_eV": 1.2, "direct_absorption_at_589_nm_per_μm": 39, "efficiency_of_an_ideal_solar_cell_0.5_μm_thick_by_direct_absorption_percent": 0.6}, "ground_state": {"method": "r²SCAN+rVV10", "program": "dft", "energy_above_hull_meV_per_atom": 12, "magnetic_order": "none"}, "notes_on_the_results": {"notes": ["Every transition is moved up by 0.04 eV, which without the coupling would make the least direct gap 0.32 eV, as in HSE06. The coupling narrows r²SCAN's least direct gap by 0.11 eV, to 0.17 eV, which the shift makes 0.21 eV. It narrows r²SCAN's band gap by 0.08 eV, and the same change turns the 0.23 eV in HSE06 into 0.16 eV.", "The polarisations' onsets lie close together: their spread, from where one reaches 1 per μm to where all do, is 0.03 eV.", "Up to 7 eV, the mean ε₂, smoothed by 0.1 eV, has peaks of 12 at 2.1 eV and 15 at 2.9 eV.", "Light of 589 nm lies above the direct gap, so the index there is the real part of a complex one, which we haven't tested and which can change fast with the wavelength. The mean index doesn't rise from 656 nm to 486, where it is 3.68 and 3.36, so it has no Abbe number.", "Sunlight (AM1.5G) offers 69.0 mA/cm² above the band gap of 0.16 eV, of which a film 500 nm thick on a mirror, with no reflection at its front, absorbs 68.4 by direct transitions. With only the radiative loss of a perfect absorber with that gap, a film's efficiency would be 0.6%.", "Without the coupling, by the same functional and shift, absorption would reach 1 per μm at 0.32 eV, which is 0.09 eV above its band gap of 0.23 eV; at 589 nm the absorption would be 27 per μm and the index 3.89; a film's efficiency would be 2.3%.", "The coupling could be strong enough here to have inverted the bands, which this crystal's symmetry wouldn't show. If it has, this isn't an ordinary insulator's spectrum.", "The onsets share the error of HSE06's gap. In our tests on 27 semiconductors to which it gave under 1 eV, HSE06 missed the measured gap by 0.2 eV on average.", "The remaining notes are on the crystal's structure and ground state.", "The crystal lies 12 meV per atom above another structure of this formula, one from our own calculations in space group Imm2."]}, "run_times": {"this_property": ["r²SCAN single point, 2 runs (6 atoms): 6 s (192 k-points) and 14 s (50 k-points) on 4 vCPUs.", "r²SCAN single point with band energies, 4 runs (6 atoms, 147 k-points): from 7 s (bands at 14 k-points) to 19 s (bands at 20 k-points) on 4 vCPUs, summing to 45 s.", "HSE06 single point with band energies, 4 runs (6 atoms, 72 k-points): from 26 s (bands at 3 k-points) to 53 s (bands at 14 k-points) on 16 vCPUs, summing to 3.1 min.", "r²SCAN+SOC single point with band energies (6 atoms, 72 k-points, with a search for the band edges over many further k-points): 19 s on 16 vCPUs (Intel Xeon).", "r²SCAN+SOC ground state and band symmetries (6 atoms, 72 k-points): 17 s on 16 vCPUs (AMD EPYC).", "r²SCAN+SOC single point with independent-particle optics (6 atoms, 192 k-points, 12,288-point k-mesh for the optics, 162 bands): 13 min on 16 vCPUs (Intel Xeon).", "r²SCAN single point with independent-particle optics (6 atoms, 192 k-points, 12,288-point k-mesh for the optics, 81 bands): 3.2 min on 16 vCPUs (Intel Xeon).", "r²SCAN single point with independent-particle optics (6 atoms, 192 k-points, 81 bands, k·p interpolation between the k-points): 65 s on 4 vCPUs (Intel Xeon).", "Together these used 5.6 vCPU-hours."]}}